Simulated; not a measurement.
{"formula": "GdMnSi", "space_group": "P4/nmm", "property": "magnetic ground state among collinear orders", "method": {"name": "r²SCAN", "program": "dft", "known_error": "On metals of V to Ni other than oxides and halides in our tests, it told rightly whether a magnet has a net moment or is an antiferromagnet in 82 of 96, made strong magnets' net moments 14% too large on average, and gave moments to 13 of 22 that have no magnetic order. Its competing phases and elements may have used one too. Put on one zero, their energies agreed within 0.13 meV per atom in nine of ten, but about one magnetic run in fifty ended in another state."}, "notes": ["The moments are spins alone, and a site's is that within a sphere whose radius is about 0.4 of its atom's shortest bond.", "Moments that are too large can reverse the polarisation's sign, as they do in iron.", "In our tests r²SCAN made most magnetic metals' net moments too large, a few by over half. A weak moment can be several times too large, and even a large one may not be real.", "r²SCAN's large moments on Mn made several metals' volumes over 5% too large in our tests."], "caution": "Some of these results are doubtful; see the notes after them.", "values": {"magnetic_order": "ferrimagnetic", "kind_of_order_is_decided_in_this_method": false, "net_moment_μB_per_formula_unit": 7.86, "magnetisation_T": 1.55, "site_moments_μB": {"Gd": 7.3, "Mn": [3.62, -3.54], "Si": -0.06}, "spin_polarisation_at_fermi_level_percent": -11, "list_of_orders": [{"order": "the ground state's order (spins opposed in all of the Mn–Mn pairs at 2.85 Å, none at 7.28 Å, none of the Gd–Gd pairs at 3.66 Å and half of the Gd–Mn pairs at 3.21 Å)", "energy_meV_per_magnetic_atom": -127}, {"order": "spins opposed in all of the Mn–Mn pairs at 2.85 Å, none at 7.28 Å, all of the Gd–Gd pairs at 3.66 Å and half of the Gd–Mn pairs at 3.21 Å", "energy_meV_per_magnetic_atom": -67}, {"order": "Gd opposed to Mn (spins opposed in none of the Mn–Mn pairs at 2.85 Å, none at 7.28 Å, none of the Gd–Gd pairs at 3.66 Å and all of the Gd–Mn pairs at 3.21 Å)", "energy_meV_per_magnetic_atom": -37}, {"order": "parallel spins", "energy_meV_per_magnetic_atom": 0}]}, "measured": ["The measured magnetic order is ferrimagnetic (quoted by Malaman et al., Journal of Alloys and Compounds, 1994).", "A real order can be non-collinear, or repeat over a longer distance than any of the few arrangements that are calculated.", "Measured: saturation moment per atom 1.7 μB (PbFCl type, 77 K, magnetisation).", "Measured: saturation moment per atom 1.667 μB (magnetisation)."], "structure": {"origin_choice": 2, "cell": {"a": 4.033, "c": 7.279}, "sites": [["Gd", "2c", 0.25, 0.25, 0.3427], ["Mn", "2a", 0.75, 0.25, 0], ["Si", "2c", 0.25, 0.25, 0.7867]], "relaxed_in": "r²SCAN", "starting_structure": "a calculated one from the Materials Project"}, "ground_state": {"method": "r²SCAN", "program": "dft", "energy_above_hull_meV_per_atom": 0}, "notes_on_the_results": {"notes": ["By their coarse meshes of k-points, the list's energies can be several meV off.", "The polarisation is averaged over about 0.1 eV, and is negative since it favours the minority spin.", "Learned potentials relaxed some other structures of this formula and put them higher, and DFT didn't calculate them, so one may still be lower.", "The magnetic order is undecided, since the lowest states are too close to rank with confidence. One of them has opposed spins and no net moment, and the values are for another. Mn spins are opposed in all of the Mn–Mn pairs at 2.85 Å and in none at 4.03 Å.", "This is the lowest state found from 26 collinear starts. The list's distances and energies, per Gd or Mn atom, are from rougher runs with fewer k-points, on one structure close to the final one. With the two compared states relaxed and with the full k-points, this state lies 122 meV per Gd or Mn atom below parallel spins. The list leaves out further states, from −34 up."]}}